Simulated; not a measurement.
{"formula": "ZrO2", "space_group": "P2_1/c", "property": "relaxed structure and ground state", "method": {"name": "RPBE", "program": "dft", "in_general": "The crystal is relaxed with density functional theory in a plane-wave PAW code, using RPBE, a GGA functional, with spin. DFT starts from a learned potential's guess (PET-MAD or PET-OMat) where that lies near the starting structure, and from the starting structure too where the guess goes far. A few collinear magnetic orders are tried wherever a moment survives, and the relaxation keeps the starting symmetry unless such an order lowers it. All this is at 0 K, for perfectly ordered crystals, without zero-point energy, spin–orbit coupling, a Hubbard U or long-range dispersion forces."}, "values": {"volume_Å3_per_atom": 12.29, "density_g_per_cm3": 5.55, "formation_energy_eV_per_atom": -3.229, "band_gap_eV": 3.73, "least_direct_gap_eV": 3.76, "magnetic_order": "none"}, "structure": {"cell": {"a": 5.23, "b": 5.269, "c": 5.431, "beta": 99.73}, "sites": [["Zr", "4e", 0.2253, 0.0451, 0.289], ["O", "4e", 0.0467, 0.7435, 0.5287], ["O", "4e", 0.4378, 0.1787, 0.6453]], "relaxed_in": "RPBE", "starting_structure": "a measured one from the Crystallography Open Database", "before_relaxation": {"space_group": "P2_1/c", "cell": {"a": 5.148, "b": 5.21, "c": 5.316, "beta": 99.21}, "sites": [["Zr", "4e", 0.2247, 0.0399, 0.2909], ["O", "4e", 0.051, 0.7401, 0.522], ["O", "4e", 0.432, 0.171, 0.658]]}}, "measured": ["Measured at 298 K: a = 5.148 Å, b = 5.210 Å, c = 5.316 Å and β = 99.21° (Suzuki-Muresan et al., Journal of Applied Crystallography, 2010; COD 2300296). The relaxed volume is 4.8% larger. In the measured cell, the relaxed fractional coordinates put every atom within 0.09 Å of its measured place."], "notes_on_the_results": {"notes": ["Relaxed ZrO₂: space group P2_1/c, 12 atoms in the primitive cell, 12.29 Å³ per atom, 5.55 g/cm³", "Neighbours: Zr has 7 O at 2.06 to 2.35 Å. O1 has 4 Zr at 2.17 to 2.35 Å. O2 has 3 Zr (1 at 2.06, 1 at 2.10 and 1 at 2.18 Å). The shortest Zr–Zr distance is 3.39 Å.", "Formation energy: −3.229 eV per atom, from hcp Zr (space group P6_3/mmc) and O₂ molecules.", "Magnetism: no moments survive from a start with parallel spins.", "Band gap (RPBE): 3.73 eV, indirect, from Γ to the zone-boundary point k = (0.5, 0, 0). The least direct gap is 3.76 eV, at a point near k = (0.44, 0, 0.11). Here k is in the reciprocal axes of the conventional cell."]}, "run_times": {"this_calculation": ["RPBE single point, 2 runs (12 atoms): 11 s (280 k-points) and 12 s (72 k-points, spin-polarised) on 4 vCPUs (Intel Xeon).", "RPBE relaxation (12 atoms, 72 k-points, 8 steps): 35 s on 4 vCPUs (Intel Xeon).", "RPBE single point with band energies, 3 runs (12 atoms, 72 k-points): from 3 s (bands at 23 k-points) to 12 s (bands at 134 k-points) on 4 vCPUs, summing to 18 s.", "Together these used 5.1 vCPU-minutes."]}}